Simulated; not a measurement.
{"formula": "FeNi4Rh", "space_group": "P6/mmm", "property": "relaxed structure and formation energy", "method": {"name": "r²SCAN", "program": "dft", "known_error": "On magnetic metals in our tests, it missed measured formation enthalpies by 0.08 eV per atom and volumes by 2% on average. Its competing phases and elements may have used any of our builds. Put on one zero, their energies agreed within 0.13 meV per atom in nine of ten, but about one magnetic run in fifty ended in another state."}, "notes": ["A learned potential took the relaxation's first steps, and DFT finished it. No distortion of lower symmetry was looked for, except any that an order of spins or orbitals brings, so the crystal may be unstable against one.", "The hull is built from a list of measured and predicted phases of these elements, in the same method. Most of those were relaxed by a learned potential and then loosely by DFT, which in a few left the potential's cell as it was.", "In our tests the cohesive energies of 22 transition metals missed by 0.4 eV per atom on average, and a compound carries its elements' errors in proportion.", "The states at the Fermi level are averaged over about 0.1 eV.", "The formation energy is relative to ferromagnetic bcc Fe, ferromagnetic fcc Ni and fcc Rh.", "Our list of phases has no other structure of this formula, so none was compared.", "r²SCAN puts the magnetic metals Cr, Fe and Co too low in energy beside many of their compounds, so one that has been made can seem unstable, most of all where that element is among its competing phases. In our tests, the formation energies of CoSb, Co₂P, Zr₂Co, HfCo₂, FeGe, FeSi and Cr₃Si lay about 0.1 to 0.2 eV per atom above measured ones, but those of Pt's alloys with Cr or Fe (CrPt₃, FePt, FePt₃ and Fe₃Pt) lay about as far below.", "r²SCAN can give a metal moments that are too large, or that the real one lacks, and can choose the wrong order."], "structure": {"cell": {"a": 4.013, "c": 4.96}, "sites": [["Fe", "1a", 0, 0, 0], ["Ni", "4h", "1/3", "2/3", 0.2478], ["Rh", "1b", 0, 0, 0.5]], "relaxed_in": "r²SCAN", "before_relaxation": {"source": "a calculated one from the Alexandria database", "space_group": "P6/mmm", "cell": {"a": 4.049, "c": 5.005}, "sites": [["Fe", "1a", 0, 0, 0], ["Ni", "4h", "1/3", "2/3", 0.2462], ["Rh", "1b", 0, 0, 0.5]]}}, "values": {"formation_energy_eV_per_atom": -0.016, "energy_above_hull_meV_per_atom": 75, "cohesive_energy_eV_per_atom": 4.8, "band_gap_eV": 0.0, "states_at_fermi_level_per_eV_per_atom": 0.64, "unenhanced_sommerfeld_coefficient_mJ_per_K2_per_mol_of_atoms": 1.52, "density_g_per_cm3": 9.45, "volume_Å3_per_atom": 11.53, "magnetic_order": "ferromagnetic", "kind_of_order_is_decided_in_this_method": true, "net_moment_μB_per_formula_unit": 6.88, "dimensions_of_bonding": 3, "is_polar": false, "nearest_neighbours_Å": {"Ni–Ni": 2.32, "Fe–Rh": 2.48}, "neighbours": {"Fe": "2 Rh at 2.48 Å and 12 Ni at 2.62 Å", "Ni": "5 Ni (3 at 2.32, 1 at 2.46 and 1 at 2.50 Å), 3 Fe at 2.62 Å and 3 Rh at 2.63 Å", "Rh": "2 Fe at 2.48 Å and 12 Ni at 2.63 Å"}, "lowest_mixture_of_other_formulas": [{"formula": "Fe2Ni5Rh", "space_group": "Pbam", "share_of_atoms": 0.667, "formation_energy_eV_per_atom": -0.136, "structure_is_from": "Alexandria"}, {"formula": "Ni4Rh", "space_group": "I4/m", "share_of_atoms": 0.312, "formation_energy_eV_per_atom": -0.002, "structure_is_from": "Alexandria"}, {"formula": "Rh", "share_of_atoms": 0.021}], "energy_above_that_mixture_meV_per_atom": 75}, "run_times": {"relaxation_and_ground_state": ["The learned potential PET-OMat, first guess at the structure, which DFT may not use (6 atoms): 6 s on 4 vCPUs (AMD EPYC).", "r²SCAN single point, 11 runs: from 8 s (6 atoms, 180 k-points, spin-polarised) to 53 s (6 atoms, 1,440 k-points, spin-polarised) on 4 vCPUs (Intel Xeon), summing to 3.4 min.", "r²SCAN single point, 6 runs (spin-polarised): from 7 s (12 atoms, 350 k-points, light settings) to 1.9 min (24 atoms, 288 k-points, light settings) on 16 vCPUs, summing to 3.4 min.", "r²SCAN relaxation (6 atoms, 648 k-points, spin-polarised, 6 steps): 20 s on 4 vCPUs (Intel Xeon).", "r²SCAN relaxation, 3 runs (spin-polarised): from 13 s (6 atoms, 1,440 k-points, 5 steps) to 69 s (24 atoms, 144 k-points, 6 steps) on 16 vCPUs (Intel Xeon), summing to 1.7 min.", "r²SCAN single point with band energies (6 atoms, 1,440 k-points, bands at 228 k-points, spin-polarised): 17 s on 16 vCPUs (Intel Xeon).", "Together these used 1.7 vCPU-hours."]}}